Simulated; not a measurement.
{"subject": "A step of wet etching: the Si–O bond of Si(NH₂)₃–OSiH₃, attacked in water by OH⁻, with 3 further water molecules", "context": "The cluster is a free molecule that stands for one site of silicon oxynitride, with no lattice to hold it. The etchant is met in TMAH, KOH and ammonia baths. Clusters and etchants are crossed systematically, so this needn't be a workable etch, and one step's rate isn't a film's etch rate.", "cluster_smiles": "N[Si:1](N)(N)[O:2][SiH3]", "etchant_smiles": "[OH-:3]", "numbered_atoms": "1 is the centre, 2 leaves it, and 3 or an atom like it attacks. Protons on N, O, S and halogens are free to move, so the names are of the starting forms.", "total_charge": -1, "method": {"search": "A learned potential (OrbMol-v2), with a correction for the solvent that we fitted to DFT, searched at random for the complexes, intermediates and saddles, with protons passing directly or by way of the other molecules. It kept only paths on which the named etchant breaks the named bond, though a water may bind the centre too, and which leave the cluster's other bonds whole. So an attack by another of the molecules, on another bond or on a capping group may be faster. Most of that search ran on a quicker network that we taught to copy the potential, which then refined the lowest. All structures are closed shells, so no path by way of radicals, or of the solid's own electrons and holes, was searched.", "structures_and_vibrations": "B3LYP-D4 in PySCF, in a C-PCM continuum of water with SMD's radii (but at least 2 Å for metals), then converged the lowest candidates, followed each saddle downhill to both its ends by relaxations in short steps, and gave the vibrations, by differences of its forces. Its basis is def2-SVP on H to F, and def2-TZVP on heavier atoms without the main groups' f functions, with diffuse functions on N, chalcogens and halogens. Every structure, vibration and energy here is from DFT or beyond. ", "energies": "Final energies are single points by PySCF, in the def2-TZVPD basis with density fitting, in SMD's continuum of water at 25 °C, with SMD18's radii for Br and I and at least 2 Å for each metal. Elements past Kr have def2's scalar-relativistic core potentials, and there is no other relativity, no spin–orbit coupling and no counterpoise correction. The second continuum is C-PCM, with 1.2 times the van der Waals radii (1.32 Å for H, and at least 2.4 Å for metals) and no surface tensions. The values in a vacuum are on the same structures. There most ions with two or more negative charges don't bind their last electrons, which only the basis holds in. CCSD(T) is a composite estimate of its basis limit in a vacuum, with ωB97M-V's solvation energy added: Hartree–Fock in quadruple zeta, MP2's correlation extrapolated from triple and quadruple zeta (both by PySCF), and Psi4's DLPNO-CCSD(T) less its local MP2 in triple zeta, with its normal cut-offs, but for a tight one on pairs and looser ones on triples. The bases are jun-cc-pV(n+d)Z for H, B to F and Al to Cl, cc-pwCVnZ for the d block, and aug-cc-pwCVnZ less its highest diffuse shell for the heavier p block, with core potentials from Cu on. The d block's outer cores and the heavier p block's d shells are correlated, and other cores are frozen. On 14 small reactions of ours, the local approximation was 0.014 eV (0.6% of their mean size) from canonical CCSD(T) on average, and at most 0.04 eV (3%), and bound every complex a little too weakly.", "charges_and_bond_orders": "Charges, Wiberg's bond orders (both in intrinsic atomic orbitals) and frontier levels are ωB97M-V's in SMD. Atoms are numbered by their lines in that point's own structure, and angles are in degrees.", "free_energies": "A free energy adds to each method's energy the zero-point and thermal terms of a rigid rotor and harmonic oscillator, with Grimme's free-rotor entropy for soft modes, at 1 mol/L. Each state is the lowest arrangement that was found for it, with no symmetry number or entropy of conformers, so values are for one bond. Changes of conformer and of hydrogen bonds, the moves of protons away from an intermediate's centre or within the reactants' and products' complexes, and a metal's uptake of water are all taken to be fast.", "barriers_and_rates": "The barrier is the largest rise in free energy along the path, from the separate reactants, their complex, or any intermediate that is reached before that rise's top. B3LYP-D4, with estimated thermal terms, judges which minima off the path are so reached. But where such a minimum seemed deep enough to raise the barrier, and its way in lay within about 30 kJ/mol of that top, ωB97M-V at 25 °C settles it for all methods. Every method's barrier is along the path that is lowest by ωB97M-V, which needn't be its own lowest. Rates are Eyring's, with no tunnelling or recrossing. The continuum is that of pure water at 25 °C at every temperature, which is a rough stand-in for a hot or concentrated bath, and its own entropy is counted in the energy. Bringing molecules together costs a gas's entropy here, so a barrier from the separate reactants probably grows too fast with temperature, by roughly 15 kJ/mol in 100 K, and these rates give no reliable activation energy."}, "known_errors": "These calculations missed their check against measurements, in every method. On 31 measured rates of molecules in water, ωB97M-V's barriers are 13 kJ/mol (17%) off on average, which is over a hundredfold in rate. It orders 49 of 53 clearly different pairs of molecules' rates rightly, but its differences are about as far off as the measured ones are large. Against 19 etch rates of Si, Ge and their compounds, each taken as one site's barrier, it's 27 kJ/mol (30%) off, and orders only 16 of 21 clear pairs rightly, so it doesn't predict selectivities. Its 22 activation energies are 30 kJ/mol (51%) too low on average. No molecule tested an oxidation, fluoride's attack on Si, or any bond of Si or Ge but Si–O, and nothing tested HfO₂, ZrO₂, a low-k film or any III–V compound but AlN. For Si–O bonds, ωB97M-V's barriers are 13 kJ/mol (19%) too high on average for four methylsiloxanes with H₃O⁺ and OH⁻, but 30 (30%) too low against six etch rates of silica. Water's own path also runs in such a bath, so a barrier above water's doesn't mean that this etchant slows the step. In our own tests, three new searches in place of the one, with an earlier and less thorough way of following them up, moved 102 barriers by 4 kJ/mol (6%) on average, 13 of them by over 10, and by at most 26. Converging and vibrating the structures again in a triple-zeta basis on every atom moved 21 smaller cases' barriers by 1.2 kJ/mol (1.4%) on average, and by at most 4. The forces leave out the grid's response. Adding it, on a finer grid, moved 34 structures' free energies by 0.3 kJ/mol on average (0.4% of a typical barrier), and by at most 3.", "separate_reactants": {"about": "The zero of every level is the cluster alone at 1 mol/L, and the etchant together with its waters at 1 mol/L, each in the continuum.", "cluster": {"centre": "Si2", "centre's_charge": 1.79, "centre's_neighbours": [{"atoms": "Si2–O5", "group": "O(Si), which leaves", "length_ang": 1.659, "bond_order": 0.67, "charge": -1.03, "hydrogen_bonds_accepted": 0}, {"atoms": "Si2–N1", "group": "NH₂", "length_ang": 1.719, "bond_order": 0.79, "charge": -1.06, "hydrogen_bonds_accepted": 0, "angle_from_the_leaving_atom": 104}, {"atoms": "Si2–N3", "group": "NH₂", "length_ang": 1.704, "bond_order": 0.83, "charge": -1.06, "hydrogen_bonds_accepted": 0, "angle_from_the_leaving_atom": 118}, {"atoms": "Si2–N4", "group": "NH₂", "length_ang": 1.715, "bond_order": 0.81, "charge": -1.06, "hydrogen_bonds_accepted": 0, "angle_from_the_leaving_atom": 103}], "highest_filled_eV": -9.337, "lowest_empty_eV": 0.83}, "etchant_with_its_waters": {"molecules": "OH⁻ + 3 H₂O", "highest_filled_eV": -9.85}}, "mechanism": "associative: the centre takes a new group, and the bond breaks afterwards", "lowest_path_found": [{"point": "the reactants' complex", "molecules": "Si₂H₉N₃O + OH⁻ + 3 H₂O", "free_energy_at_25_C_kJ_per_mol": {"ωB97M-V": 32.3, "PBE0-D3(BJ)": 30.1, "r²SCAN-D4": 27.8, "LC-ωPBE-D3(BJ)": 34.9, "CCSD(T)": 34.8, "ωB97M-V in C-PCM": 40.7}, "energy_without_thermal_terms_by_ωB97M-V_kJ_per_mol": -38.8, "centre": "Si2", "centre's_charge": 1.79, "centre's_neighbours": [{"atoms": "Si2–O5", "group": "O(Si), which leaves", "length_ang": 1.661, "bond_order": 0.67, "charge": -1.01, "hydrogen_bonds_accepted": 1}, {"atoms": "Si2–N1", "group": "NH₂", "length_ang": 1.711, "bond_order": 0.82, "charge": -1.05, "hydrogen_bonds_accepted": 0, "angle_from_the_leaving_atom": 105}, {"atoms": "Si2–N3", "group": "NH₂", "length_ang": 1.711, "bond_order": 0.81, "charge": -1.03, "hydrogen_bonds_accepted": 1, "angle_from_the_leaving_atom": 114}, {"atoms": "Si2–N4", "group": "NH₂", "length_ang": 1.724, "bond_order": 0.78, "charge": -1.03, "hydrogen_bonds_accepted": 1, "angle_from_the_leaving_atom": 103}]}, {"point": "saddle 1", "what": "Between the two ends of its descents, Si2–O10 forms and H21 moves from O10 to O8.", "unstable_mode_per_cm": "138i", "that_mode_mostly_changes": ["Si2–O10"], "free_energy_at_25_C_kJ_per_mol": {"ωB97M-V": 66.7, "PBE0-D3(BJ)": 66.9, "r²SCAN-D4": 60.2, "LC-ωPBE-D3(BJ)": 72.1, "CCSD(T)": 72.2, "ωB97M-V in C-PCM": 71.9}, "energy_without_thermal_terms_by_ωB97M-V_kJ_per_mol": -11.8, "centre": "Si2", "centre's_charge": 1.76, "centre's_neighbours": [{"atoms": "Si2–O5", "group": "O(Si), which leaves", "length_ang": 1.695, "bond_order": 0.63, "charge": -1.03, "hydrogen_bonds_accepted": 0}, {"atoms": "Si2–N1", "group": "NH₂", "length_ang": 1.725, "bond_order": 0.8, "charge": -1.05, "hydrogen_bonds_accepted": 0, "angle_from_the_leaving_atom": 98}, {"atoms": "Si2–N3", "group": "NH₂", "length_ang": 1.748, "bond_order": 0.74, "charge": -1.01, "hydrogen_bonds_accepted": 1, "angle_from_the_leaving_atom": 98}, {"atoms": "Si2–N4", "group": "NH₂", "length_ang": 1.746, "bond_order": 0.74, "charge": -1.01, "hydrogen_bonds_accepted": 1, "angle_from_the_leaving_atom": 100}, {"atoms": "Si2–O10", "group": "OH₂", "length_ang": 2.348, "bond_order": 0.2, "charge": -0.81, "hydrogen_bonds_accepted": 0, "angle_from_the_leaving_atom": 179}], "other_changing_bonds": [{"atoms": "O8–H21", "length_ang": 1.433, "bond_order": 0.27}, {"atoms": "O10–H21", "length_ang": 1.071, "bond_order": 0.59}]}, {"point": "intermediate 1", "what": "an adduct", "molecules": "Si₂H₁₀N₃O₂⁻ + 3 H₂O", "free_energy_at_25_C_kJ_per_mol": {"ωB97M-V": 21.0, "PBE0-D3(BJ)": 22.5, "r²SCAN-D4": 16.2, "LC-ωPBE-D3(BJ)": 26.1, "CCSD(T)": 21.2, "ωB97M-V in C-PCM": 22.3}, "energy_without_thermal_terms_by_ωB97M-V_kJ_per_mol": -66.6, "centre": "Si2", "centre's_charge": 1.73, "centre's_neighbours": [{"atoms": "Si2–O5", "group": "O(Si), which leaves", "length_ang": 1.804, "bond_order": 0.5, "charge": -1.04, "hydrogen_bonds_accepted": 0}, {"atoms": "Si2–N1", "group": "NH₂", "length_ang": 1.781, "bond_order": 0.69, "charge": -1.0, "hydrogen_bonds_accepted": 1, "angle_from_the_leaving_atom": 90}, {"atoms": "Si2–N3", "group": "NH₂", "length_ang": 1.744, "bond_order": 0.78, "charge": -1.04, "hydrogen_bonds_accepted": 0, "angle_from_the_leaving_atom": 90}, {"atoms": "Si2–N4", "group": "NH₂", "length_ang": 1.783, "bond_order": 0.68, "charge": -0.99, "hydrogen_bonds_accepted": 1, "angle_from_the_leaving_atom": 90}, {"atoms": "Si2–O10", "group": "OH", "length_ang": 1.817, "bond_order": 0.5, "charge": -0.92, "hydrogen_bonds_accepted": 1, "angle_from_the_leaving_atom": 178}]}, {"point": "saddle 2", "what": "Between the two ends of its descents, Si2–O5 breaks.", "unstable_mode_per_cm": "108i", "that_mode_mostly_changes": ["Si2–O5"], "free_energy_at_25_C_kJ_per_mol": {"ωB97M-V": 45.2, "PBE0-D3(BJ)": 46.6, "r²SCAN-D4": 40.6, "LC-ωPBE-D3(BJ)": 52.6, "CCSD(T)": 49.2, "ωB97M-V in C-PCM": 49.3}, "energy_without_thermal_terms_by_ωB97M-V_kJ_per_mol": -34.6, "centre": "Si2", "centre's_charge": 1.77, "centre's_neighbours": [{"atoms": "Si2–O5", "group": "O(Si), which leaves", "length_ang": 2.501, "bond_order": 0.16, "charge": -1.09, "hydrogen_bonds_accepted": 1}, {"atoms": "Si2–N1", "group": "NH₂", "length_ang": 1.722, "bond_order": 0.81, "charge": -1.04, "hydrogen_bonds_accepted": 0, "angle_from_the_leaving_atom": 82}, {"atoms": "Si2–N3", "group": "NH₂", "length_ang": 1.745, "bond_order": 0.74, "charge": -1.01, "hydrogen_bonds_accepted": 1, "angle_from_the_leaving_atom": 78}, {"atoms": "Si2–N4", "group": "NH₂", "length_ang": 1.749, "bond_order": 0.73, "charge": -1.0, "hydrogen_bonds_accepted": 1, "angle_from_the_leaving_atom": 81}, {"atoms": "Si2–O7", "group": "OH", "length_ang": 1.694, "bond_order": 0.67, "charge": -0.94, "hydrogen_bonds_accepted": 0, "angle_from_the_leaving_atom": 179}]}, {"point": "the products' complex", "molecules": "SiH₉N₃O₂ + SiH₃O⁻ + 2 H₂O", "free_energy_at_25_C_kJ_per_mol": {"ωB97M-V": -8.9, "PBE0-D3(BJ)": -9.9, "r²SCAN-D4": -22.4, "LC-ωPBE-D3(BJ)": -6.1, "CCSD(T)": -8.7, "ωB97M-V in C-PCM": 2.4}, "energy_without_thermal_terms_by_ωB97M-V_kJ_per_mol": -92.5, "centre": "Si2", "centre's_charge": 1.75, "centre's_neighbours": [{"atoms": "Si2–O5", "group": "O(Si), which leaves", "length_ang": 3.532, "bond_order": 0, "charge": -1.09, "hydrogen_bonds_accepted": 3}, {"atoms": "Si2–N1", "group": "NH₃", "length_ang": 2.024, "bond_order": 0.38, "charge": -0.76, "hydrogen_bonds_accepted": 0}, {"atoms": "Si2–N3", "group": "NH₃", "length_ang": 2.013, "bond_order": 0.4, "charge": -0.77, "hydrogen_bonds_accepted": 0}, {"atoms": "Si2–N4", "group": "NH₂", "length_ang": 1.736, "bond_order": 0.79, "charge": -1.05, "hydrogen_bonds_accepted": 0}, {"atoms": "Si2–O8", "group": "O", "length_ang": 1.609, "bond_order": 0.9, "charge": -1.11, "hydrogen_bonds_accepted": 2}, {"atoms": "Si2–O9", "group": "OH", "length_ang": 1.68, "bond_order": 0.69, "charge": -0.98, "hydrogen_bonds_accepted": 0}], "imaginary_modes_counted_as_real_per_cm": ["17i"]}], "barrier": {"at_25_C_kJ_per_mol": {"ωB97M-V": 66.7, "PBE0-D3(BJ)": 66.9, "r²SCAN-D4": 60.2, "LC-ωPBE-D3(BJ)": 72.1, "CCSD(T)": 72.2, "ωB97M-V in C-PCM": 71.9}, "range_over_the_methods_kJ_per_mol": 12.0, "that_range_as_percent_of_ωB97M-V's_barrier": 18, "by_ωB97M-V_it_runs": "from the separate reactants to saddle 1", "its_parts_by_ωB97M-V_kJ_per_mol": {"energy_in_a_vacuum": -34.9, "the_continuum": 23.1, "zero_point_energy": 16.6, "thermal_enthalpy": -7.2, "minus_T_times_entropy": 69.1}, "the_same_rise_by_the_structures'_B3LYP-D4_kJ_per_mol": 71.8}, "rates": [{"celsius": 25, "barrier_by_ωB97M-V_kJ_per_mol": 66.7, "log10_of_the_rate_per_second_with_1_mol_per_L_of_etchant": {"ωB97M-V": 1.1, "PBE0-D3(BJ)": 1.1, "r²SCAN-D4": 2.3, "LC-ωPBE-D3(BJ)": 0.2, "CCSD(T)": 0.2, "ωB97M-V in C-PCM": 0.2}, "log10_of_the_dilute_rate_constant_from_the_separate_reactants_by_ωB97M-V_L_per_mol_s": 1.1}, {"celsius": 80, "barrier_by_ωB97M-V_kJ_per_mol": 78.9, "log10_of_the_rate_per_second_with_1_mol_per_L_of_etchant": {"ωB97M-V": 1.2, "PBE0-D3(BJ)": 1.2, "r²SCAN-D4": 2.2, "LC-ωPBE-D3(BJ)": 0.4, "CCSD(T)": 0.4, "ωB97M-V in C-PCM": 0.4}}], "other_minima": [{"point": "intermediate 2", "what": "an adduct", "molecules": "Si₂H₁₁N₃O₂ + OH⁻ + 2 H₂O", "free_energy_at_25_C_kJ_per_mol": {"ωB97M-V": 6.8, "PBE0-D3(BJ)": 8.6, "r²SCAN-D4": -0.2, "LC-ωPBE-D3(BJ)": 11.1, "CCSD(T)": 10.4, "ωB97M-V in C-PCM": 9.8}, "energy_without_thermal_terms_by_ωB97M-V_kJ_per_mol": -73.8, "centre": "Si2", "centre's_charge": 1.75, "centre's_neighbours": [{"atoms": "Si2–O5", "group": "O(Si), which leaves", "length_ang": 1.749, "bond_order": 0.56, "charge": -1.04, "hydrogen_bonds_accepted": 0}, {"atoms": "Si2–N1", "group": "NH₃", "length_ang": 2.099, "bond_order": 0.35, "charge": -0.77, "hydrogen_bonds_accepted": 0, "angle_from_the_leaving_atom": 177}, {"atoms": "Si2–N3", "group": "NH₂", "length_ang": 1.73, "bond_order": 0.8, "charge": -1.04, "hydrogen_bonds_accepted": 0, "angle_from_the_leaving_atom": 93}, {"atoms": "Si2–N4", "group": "NH₂", "length_ang": 1.758, "bond_order": 0.72, "charge": -1.01, "hydrogen_bonds_accepted": 1, "angle_from_the_leaving_atom": 93}, {"atoms": "Si2–O7", "group": "OH", "length_ang": 1.669, "bond_order": 0.71, "charge": -0.97, "hydrogen_bonds_accepted": 0, "angle_from_the_leaving_atom": 95}]}], "net_reaction": {"about": "That bond's reaction with the neutral reagent, between separate molecules in the continuum with no explicit water, each at 1 mol/L but for water, which is pure. Against eight measured equilibria, ωB97M-V's net reactions are 28 kJ/mol (109%) too favourable for the four in which HF replaces a borate's OH, and 6 (47%) off on average for the rest.", "smiles": "N[Si](N)(N)O[SiH3] + O >> N[Si](N)(N)O + O[SiH3]", "free_energy_at_25_C_kJ_per_mol": {"ωB97M-V": 6.8, "PBE0-D3(BJ)": 7.5, "r²SCAN-D4": 6.6, "LC-ωPBE-D3(BJ)": 8.8, "CCSD(T)": 8.6, "ωB97M-V in C-PCM": 7.3}, "energy_without_thermal_terms_by_ωB97M-V_kJ_per_mol": 20.9}, "other_saddles_or_held_points": {"about": "These are the structures' own B3LYP-D4 energies, with no thermal terms, above the reactants' complex. None is on the paths above.", "list": [{"between": ["intermediate 2", "an adduct"], "is_a_saddle": true, "energy_kJ_per_mol": 4.0, "changing_bonds_ang": ["O–H 1.25", "O–H 1.17"]}, {"between": ["intermediate 2", "intermediate 1"], "is_a_saddle": true, "energy_kJ_per_mol": 13.2, "changing_bonds_ang": ["N–H 1.37", "O–H 1.16"]}, {"between": ["the products' complex", "an adduct"], "is_a_saddle": true, "energy_kJ_per_mol": 29.1, "changing_bonds_ang": ["Si–O 2.54"]}, {"between": ["the products' complex", "intermediate 2"], "is_a_saddle": true, "energy_kJ_per_mol": 43.4, "changing_bonds_ang": ["Si–O 2.51", "O–H 1.48", "O–H 1.04"]}]}, "starts_in_the_search": 8628, "series": ["Si–OSiH₃, with OH or NH₂ on the centre, in which what changes is the number of NH₂ groups on the centre", "Si(NH₂)₃ bound to SiH₃ through a bridge, in which what changes is the bridge", "Si(NH₂)₃–OSiH₃ with each etchant"], "structures_ang": {"the separate cluster": ["N 0.515 0.556 1.552", "Si 0.456 -0.465 0.170", "N 1.905 -0.155 -0.669", "N 0.337 -2.172 0.287", "O -0.969 -0.055 -0.574", "Si -1.861 1.277 -0.934", "H 1.341 0.540 2.148", "H -0.322 0.682 2.118", "H 2.292 0.783 -0.733", "H 2.198 -0.735 -1.451", "H 1.093 -2.695 0.724", "H -0.562 -2.594 0.513", "H -2.486 1.834 0.292", "H -1.013 2.325 -1.558", "H -2.925 0.875 -1.884"], "the reactants' complex": ["N 0.487 -3.042 0.078", "Si 0.602 -1.338 0.174", "N 1.248 -0.798 -1.315", "N 1.497 -0.540 1.413", "O -0.954 -0.830 0.457", "Si -2.445 -1.248 -0.125", "O -0.650 1.325 -2.262", "O -0.233 3.029 -0.294", "O -1.248 1.774 1.772", "O 2.147 2.167 0.486", "H -1.137 0.857 1.465", "H -0.043 -3.561 0.776", "H 1.308 -1.427 -2.113", "H 1.997 -0.109 -1.330", "H 2.461 -0.845 1.550", "H 1.048 -0.445 2.324", "H -2.964 -2.420 0.621", "H -2.368 -1.583 -1.567", "H -3.349 -0.094 0.078", "H 1.284 -3.589 -0.243", "H -0.513 2.016 -1.538", "H -0.076 0.579 -1.989", "H -0.889 2.320 0.999", "H -0.390 3.975 -0.422", "H 1.913 1.274 0.825", "H 1.267 2.552 0.181"], "saddle 1": ["N 0.898 -0.819 2.510", "Si 0.595 -0.163 0.944", "N -0.690 1.011 0.777", "N 0.906 -1.117 -0.485", "O 1.906 0.908 0.865", "Si 2.473 2.145 -0.033", "O -0.987 -0.770 -2.582", "O -2.842 -1.439 -0.842", "O -0.990 1.934 -1.878", "O -1.198 -1.677 1.031", "H -0.231 -0.841 -1.945", "H 1.838 -0.709 2.884", "H -1.634 0.697 0.985", "H -0.517 1.871 1.299", "H 0.643 -2.099 -0.421", "H 1.871 -1.062 -0.811", "H 3.824 2.509 0.466", "H 2.583 1.769 -1.467", "H 1.594 3.340 0.070", "H -1.762 -1.053 -1.993", "H -1.915 -1.591 0.240", "H -3.262 -2.295 -1.006", "H -1.034 1.050 -2.308", "H -0.869 1.677 -0.925", "H -1.706 -1.561 1.847", "H 0.505 -1.717 2.776"], "intermediate 1": ["N -0.625 0.930 1.136", "Si 0.453 -0.483 1.013", "N 1.387 -1.054 2.371", "N 0.552 -1.307 -0.565", "O 1.822 0.593 0.540", "Si 2.214 1.627 -0.636", "O -0.490 -0.171 -2.824", "O -3.060 -1.270 -0.242", "O -2.148 1.307 -1.154", "O -0.928 -1.593 1.418", "H 0.250 0.290 -3.245", "H -0.166 1.814 1.348", "H 2.200 -0.539 2.696", "H 0.968 -1.609 3.110", "H 0.122 -2.231 -0.579", "H 1.508 -1.405 -0.906", "H 3.466 2.351 -0.275", "H 2.462 0.947 -1.942", "H 1.162 2.656 -0.882", "H -0.102 -0.572 -1.978", "H -2.286 -1.412 0.366", "H -2.885 -0.384 -0.622", "H -1.603 0.902 -1.865", "H -1.563 1.221 -0.343", "H -1.289 -1.431 2.301", "H -1.423 0.823 1.761"], "saddle 2": ["N 0.801 -2.300 1.021", "Si 0.021 -1.263 -0.110", "N 0.927 -0.533 -1.410", "N -1.273 -0.229 0.454", "O 1.371 0.466 1.093", "Si 1.479 0.570 2.689", "O -0.871 -2.452 -0.923", "O 0.740 2.748 -0.139", "O -0.365 1.651 -2.569", "O -2.853 0.949 -1.479", "H 0.808 -3.296 0.809", "H 1.674 -2.014 1.451", "H 1.772 -0.051 -1.106", "H 1.169 -1.192 -2.151", "H -1.973 -0.742 0.994", "H -0.955 0.555 1.021", "H 2.075 1.867 3.149", "H 2.331 -0.501 3.304", "H 0.155 0.470 3.391", "H -1.544 -2.119 -1.532", "H 0.333 2.471 -0.985", "H 0.974 1.886 0.319", "H 0.088 0.834 -2.214", "H -1.303 1.505 -2.317", "H -3.287 0.237 -1.973", "H -2.293 0.482 -0.785"], "the products' complex": ["N -1.960 0.064 -1.968", "Si -1.028 -0.313 -0.212", "N -0.066 -0.908 1.453", "N -2.261 -1.491 0.113", "O 2.469 -0.274 0.288", "Si 3.757 -1.161 0.637", "O 1.400 2.169 0.680", "O -1.082 1.223 0.263", "O 0.289 -0.804 -1.132", "O -2.271 3.140 -0.983", "H -2.909 0.431 -1.850", "H -1.436 0.773 -2.486", "H 0.928 -0.632 1.349", "H -0.438 -0.466 2.296", "H -1.801 2.377 -0.488", "H -3.152 -1.483 -0.374", "H 4.497 -1.648 -0.574", "H 3.427 -2.398 1.423", "H 4.777 -0.429 1.458", "H 1.907 1.323 0.561", "H -2.364 -1.910 1.034", "H 0.456 1.873 0.536", "H -0.072 -1.920 1.609", "H 1.167 -0.680 -0.668", "H -2.207 3.901 -0.389", "H -2.027 -0.756 -2.577"], "intermediate 2": ["N -1.782 -0.418 0.829", "Si -0.174 0.924 0.695", "N -1.194 2.018 1.564", "N 0.794 -0.354 1.417", "O 1.159 2.057 0.662", "Si 2.103 2.536 -0.571", "O -0.343 0.859 -0.964", "O -0.456 -1.455 -2.170", "O -1.590 -3.145 -0.609", "O 1.802 -1.878 -0.797", "H -1.611 -1.336 0.393", "H -2.599 -0.027 0.353", "H -2.061 1.762 2.025", "H -0.808 2.881 1.932", "H 1.631 -0.039 1.904", "H 0.340 -1.076 1.972", "H 2.736 1.405 -1.303", "H 3.203 3.369 -0.008", "H 1.384 3.378 -1.567", "H -2.069 -0.605 1.794", "H -0.867 -3.690 -0.266", "H -0.440 -0.030 -1.438", "H -1.149 -2.525 -1.297", "H -0.550 -1.493 -3.132", "H 1.024 -1.764 -1.414", "H 1.517 -1.358 -0.003"]}, "run_times": ["search by a learned potential (OrbMol-v2) plus a model of solvation (26 atoms): 532 s on 32 vCPUs (Intel Xeon).", "convergence of saddles, with the descents to their ends, by B3LYP-D4 in C-PCM water, in PySCF, 6 runs (26 atoms): 480 to 555 s each on 8 vCPUs (AMD EPYC).", "relaxation of the lowest candidates by B3LYP-D4 in C-PCM water, in PySCF, 4 runs (26 atoms): 318 to 483 s each on 8 vCPUs (AMD EPYC).", "vibrations by B3LYP-D4 in C-PCM water, in PySCF, 7 runs (15 to 26 atoms): 116 to 850 s each on 16 vCPUs (AMD EPYC, Intel Xeon).", "search by a learned potential (OrbMol-v2) plus a model of solvation, 3 runs (11 to 15 atoms): 99 to 298 s each on 16 vCPUs (AMD EPYC).", "relaxation of the lowest candidates by B3LYP-D4 in C-PCM water, in PySCF, 5 runs (3 to 15 atoms): 17 to 290 s each on 4 vCPUs (AMD EPYC, Intel Xeon).", "vibrations by B3LYP-D4 in C-PCM water, in PySCF, 4 runs (3 to 12 atoms): 7 to 191 s each on 4 vCPUs (AMD EPYC).", "search by a learned potential (OrbMol-v2) plus a model of solvation, 2 runs (3 to 6 atoms): 10 to 18 s each on 4 vCPUs (AMD EPYC).", "def2-TZVPD single points in PySCF, in four functionals in SMD water, and in ωB97M-V also in C-PCM and a vacuum, 11 runs (3 to 26 atoms): 18 to 718 s each on 4 vCPUs (AMD EPYC)."]}